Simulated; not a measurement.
{"formula": "YbAuCd", "space_group": "Pnma", "property": "orbital make-up of the electronic states", "method": {"name": "r²SCAN, with Löwdin's projections of the states", "program": "our DFT code", "known_error": "In our tests on 61 crystals, our DFT code and VASP agreed within 0.05 eV on a centre and 1 point on a share nine times in ten, but another choice of orbitals often changes a share by 10 to 60% of itself, and typically moves a centre by 0.1 eV, or by 0.3 for an early metal's d and 0.7 for a metal's p."}, "notes": ["Our DFT code projects the states on free atoms' orbitals, made orthogonal by Löwdin's method, and our own script averages over energy, so counts and shares are approximate.", "A shell's centre is the mean energy of the middle 80% of its filled states, over all its element's atoms, and its marks are the means around their 10% and 90% points. Its count includes its share of the bonds, so a formally empty shell has one too.", "In our tests against measurement (in arXiv:1505.05245 and arXiv:2007.11150), r²SCAN put the d states of Zn and Cd 1.6 to 3.2 eV too high.", "Energies are from the Fermi level, and states are counted down to −12 eV, or −17 for Yb 5d and Cd 4d. A shell may have gaps between its marks, so its centre is a mean and needn't be a level. Weight in a distant band can pull a mark far out, and the centre too.", "Densities of states are of both spins, and are converged to about 5%, except beside narrow peaks and in dips. Those at the Fermi level are averaged over about 0.1 eV, so beside a steep edge they take in its tail.", "The rest of the states lies in shells that aren't named, such as most elements' outer s, or in no orbital, as between the atoms. Most metals' empty p shells aren't projected on, so their neighbours' counts and shares take in part of that weight.", "The d shell of Yb is wide enough to take in part of the neighbours' states, so its weight in the filled states and at the Fermi level can be too high.", "These states are calculated without spin–orbit coupling, which would split Au 5d and Yb 4f.", "The remaining notes are on the crystal's structure and ground state.", "r²SCAN binds trivalent Yb too weakly, by about 0.6 eV for each Yb atom beyond its usual error, and divalent YbCl₂ by 0.4, in our tests against measurement. It also puts Yb's filled 4f levels too high, which narrows the gap of a compound of divalent Yb or closes it."], "caution": "The crystal's structure or ground state is in some doubt; see the notes after the results.", "values": {"filled_shells": {"Yb 5d": {"electrons_per_atom": 2.1, "centre_eV": -3.03, "lower_mark_eV": -6.4, "upper_mark_eV": -0.4}, "Yb 4f": {"electrons_per_atom": 13.8, "centre_eV": -0.32, "lower_mark_eV": -0.4, "upper_mark_eV": -0.3}, "Au 5d": {"electrons_per_atom": 9.7, "centre_eV": -5.01, "lower_mark_eV": -5.6, "upper_mark_eV": -4.5}, "Cd 4d": {"electrons_per_atom": 9.9, "centre_eV": -9.24, "lower_mark_eV": -9.5, "upper_mark_eV": -8.9}}, "states_at_the_fermi_level_per_eV_per_atom": 0.72, "mean_states_per_eV_per_atom_in_ranges_from_the_fermi_level": {"−1.5 to 0 eV": 3.4, "−0.3 to 0 eV": 6.1, "0 to 0.3 eV": 0.52, "0 to 1.5 eV": 0.56}, "shares_at_the_fermi_level_percent": {"Yb 4f": 47, "Yb 5d": 25, "Au 5d": 2, "the rest": 25}, "states_at_the_fermi_level_per_eV_per_atom_of_its_element": {"Yb 5d": 0.54, "Yb 4f": 1.02, "Au 5d": 0.049, "Cd 4d": 0.006}}, "structure": {"cell": {"a": 7.258, "b": 4.298, "c": 8.79}, "sites": [["Yb", "4c", 0.0482, 0.25, 0.1806], ["Au", "4c", 0.2415, 0.25, 0.8688], ["Cd", "4c", 0.1387, 0.25, 0.558]], "relaxed_in": "r²SCAN", "starting_structure": "a measured one from the Crystallography Open Database"}, "ground_state": {"method": "r²SCAN", "program": "our DFT code", "energy_above_hull_meV_per_atom": 0, "magnetic_order": "none"}, "notes_on_the_results": {"notes": ["Within 1.5 eV of the Fermi level the density of states, per eV and atom and averaged over about 0.1 eV, is highest (21.66) at −0.30 eV. It stays above half of that from −0.42 to −0.23 eV. Within 1.5 eV of the Fermi level it is lowest (0.27) at the lower end of that range.", "The remaining notes are on the crystal's structure and ground state.", "Spin–orbit coupling takes the ground state's density of states at the Fermi level from 0.72 to 1.64 per eV per atom. So large a change may come from a sharp peak, and is then unreliable."]}, "run_times": {"this_property": ["Our DFT code, r²SCAN single point with density of states (12 atoms, 160 k-points, 1,080-point k-mesh for the density of states): 48 s on 16 vCPUs (AMD EPYC)."]}}